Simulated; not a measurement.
{"material": "amorphous SiO₂/largely crystalline HfO₂ with an oxide layer of 50% Ge and 50% Pm", "family": "dipole layers between amorphous silica and largely crystalline hafnia", "design": {"dopant": "Pm", "codopant": "Ge", "share": 50}, "added_cations_1e14_per_cm2": {"Ge": 3.63, "Pm": 3.63}, "method": "Learned potentials made this structure. NEP89 quenched the two films, and PET-MAD relaxed them, and then, with every mass set to 25 u, melted the middle of the stack at 5000 K, held it at 3200 K for 4.5 ps, cooled it to 1400 K in 9 ps and then to 100 K, and relaxed it. r²SCAN in our DFT code at 500 eV (PAW, Γ point, dipole correction) then relaxed it for up to 12 steps, towards 0.12 eV/Å. Atoms tagged 0 stayed where the potentials put them, and those tagged 2 moved as one body. The undoped stacks' and crystalline oxides' values were calculated beforehand in our DFT code, with the same PAW files. A threshold shift is the vacuum step of a blank, which is the same stack with a layer of HfO₂, less this stack's. The learned potential is poor for open 4f shells, so it melted La in place of Pm, and only the DFT relaxation tells the two apart. There Pm is trivalent, with its 4f electrons held in the core, so their levels are left out of the gap.", "check_against_measurements": "This method missed its check: for six elements, differences between mean shifts were 0.32 V off, where 0.25 was allowed and predicting no change gives 0.44. That supports a large change's direction, and not its size. The other quantities are unchecked. No measured shift was compared for Ge. No measured shift was compared for Pm.", "limits": "There is no silicon channel, gate metal or fixed charge, and the layer was put at the interface by hand. The potentials have no explicit long-range electrostatics. PET-MAD's energies favour large dipoles more than r²SCAN's do, so it probably exaggerates differences between layers. The slab's free faces can set its gap. The melt's height is fixed by an assumed volume for each oxide, which the added thickness mostly repeats.", "note": "This is one small glass. Its step scatters from glass to glass by 0.6 to 1.2 V, depending on the layer, so only the mean of many is a prediction. A state's shares are as our DFT code divides it among the atoms, and another division would give other shares.", "caution": "Some of these results are doubtful; see the notes after them.", "zero_of_the_shifts": "The blank only adds HfO₂ to HfO₂, which should shift nothing, yet its vacuum step lies 0.26 ± 0.05 V from that of the stack with no layer, for an unknown cause. So the zero of these shifts is unsure by about that much, and those from the blank were mostly more negative than the measured ones. This layer's mean shift is negative from the blank and positive from the stack with no layer, so the calculation doesn't show which way it moves a threshold.", "threshold_shift_of_all_cells_V": {"mean": -0.233, "standard_error": 0.072, "cells": 126, "mean_from_the_stack_with_no_layer": 0.036}, "r2SCAN": {"vacuum_step_hafnia_less_silica_eV": -0.99, "slab_gap_eV": 4.067, "highest_filled_state_shares": {"O": 0.95, "Si": 0.0, "Hf": 0.02, "Ge": 0.02, "Pm": 0.01}, "lowest_empty_state_shares": {"O": 0.55, "Si": 0.03, "Hf": 0.04, "Ge": 0.15, "Pm": 0.23}, "threshold_shift_V": -0.405, "largest_force_left_eV_per_angstrom": 0.081, "dopants": {"Ge": {"effective_coordination_number": 3.88, "oxygen_bond_angstrom": 1.76, "share_of_its_oxygens_on_Si": 0.14, "share_of_its_oxygens_on_Hf": 0.43}, "Pm": {"effective_coordination_number": 4.44, "oxygen_bond_angstrom": 2.346, "share_of_its_oxygens_on_Si": 0.44, "share_of_its_oxygens_on_Hf": 0.38}}, "Si_O_Si_bridges": 44, "oxygens_on_one_Si": 8, "O_O_bonds": 0}, "structure_from_the_learned_potentials": {"cell_angstrom": [10.5, 10.5, 29.0], "elements": "O O Si O Si O O O O O Si Si O O O O O O O Si O O Si O O O O O Si O O O O Si O Si O Si O O Si O O O Si O O O Si O Si Si Si Si Si O O O O O O O O O Si Si Si Si O Si O Si O O O Hf O O O O O O O Hf Hf O O O O O Hf Hf O O O O O O Hf Hf O O Hf O Hf O O Hf Hf O Hf Hf O O Hf O Hf O O Hf O O O O O O Hf O Hf O O Hf O O O Hf O Hf Hf O O Hf Hf O O O O O O O Ge O Pm O O O Pm Ge O O O Pm Ge Ge Pm O", "tags": "1110110010000111110001001100101010111010100110110100000000110000011111112122121211122221112122111121111112211221122212222121222211221112112221121111111111111111111111", "positions_angstrom": [[2.022, 3.364, 11.702], [10.251, 4.707, 9.381], [2.072, 0.632, 9.335], [2.556, 7.418, 8.536], [1.156, 1.971, 11.691], [9.111, 4.698, 14.856], [2.048, 0.667, 7.709], [3.734, 3.728, 5.775], [1.682, 9.557, 9.685], [0.396, 8.59, 7.491], [4.088, 7.032, 8.185], [5.14, 9.681, 6.656], [4.251, 5.845, 7.098], [0.992, 1.613, 10.067], [4.834, 10.334, 11.732], [3.986, 2.86, 19.992], [0.149, 7.379, 9.748], [0.906, 5.711, 11.546], [7.866, 5.01, 7.386], [4.957, 4.532, 6.46], [5.914, 10.472, 7.858], [8.192, 0.004, 9.149], [1.022, 4.642, 8.349], [4.654, 8.32, 7.396], [6.167, 1.46, 10.104], [6.294, 8.864, 9.942], [7.579, 8.41, 7.687], [7.849, 2.363, 8.126], [2.121, 1.263, 15.535], [9.134, 9.117, 5.614], [6.859, 3.441, 15.863], [1.551, 3.405, 7.437], [7.178, 4.235, 9.767], [1.189, 8.236, 8.839], [7.125, 9.177, 12.388], [10.229, 5.976, 10.439], [4.79, 7.849, 11.723], [7.139, 3.821, 8.206], [3.57, 5.501, 11.598], [9.204, 5.132, 5.243], [2.199, 4.819, 11.067], [6.347, 9.361, 5.581], [3.873, 10.435, 5.983], [2.251, 4.852, 9.425], [5.835, 9.072, 11.459], [7.524, 7.031, 5.5], [6.212, 5.689, 11.64], [10.267, 2.347, 12.531], [2.306, 0.413, 6.125], [3.557, 1.083, 9.863], [7.704, 5.474, 5.838], [7.001, 9.549, 8.681], [0.225, 5.644, 5.631], [2.143, 3.384, 5.895], [7.676, 8.526, 6.061], [5.615, 3.677, 7.676], [6.231, 4.824, 5.431], [2.024, 1.841, 5.392], [4.864, 6.517, 9.496], [8.665, 1.948, 10.68], [0.423, 7.21, 5.175], [0.58, 5.734, 7.225], [1.295, 9.807, 5.46], [1.266, 4.502, 5.066], [0.193, 8.676, 5.9], [4.854, 6.343, 11.1], [7.539, 4.905, 11.184], [7.688, 1.497, 9.511], [7.933, 3.794, 12.302], [8.663, 2.328, 12.242], [4.67, 2.408, 12.1], [4.767, 1.325, 10.945], [9.225, 6.909, 22.099], [9.543, 0.32, 18.182], [7.476, 9.661, 23.873], [5.728, 8.372, 23.493], [4.01, 0.027, 20.093], [2.23, 4.389, 21.909], [7.732, 8.34, 19.814], [3.98, 1.979, 23.932], [7.771, 1.342, 13.186], [7.678, 0.839, 16.484], [7.657, 8.698, 17.26], [9.232, 3.13, 23.497], [0.477, 0.545, 22.398], [5.734, 4.38, 21.912], [0.481, 1.979, 23.926], [5.809, 5.36, 14.452], [0.484, 0.405, 20.311], [4.448, 6.962, 16.553], [9.226, 8.373, 23.491], [9.135, 9.759, 19.82], [3.973, 9.663, 23.867], [7.477, 7.221, 23.92], [5.661, 2.483, 18.164], [3.613, 1.459, 16.242], [3.936, 5.435, 20.242], [2.196, 5.373, 18.135], [7.477, 5.79, 22.393], [7.592, 2.51, 17.458], [0.722, 1.66, 16.338], [5.422, 10.285, 17.874], [5.923, 9.524, 19.786], [0.6, 5.578, 20.273], [2.052, 9.549, 19.799], [3.975, 7.223, 23.919], [3.977, 4.418, 23.865], [2.264, 4.096, 19.803], [0.489, 1.724, 18.459], [0.473, 9.664, 23.864], [3.976, 5.792, 22.393], [7.3, 6.784, 18.426], [2.276, 2.767, 18.212], [7.482, 1.977, 23.934], [3.978, 0.545, 22.405], [0.479, 4.42, 23.86], [4.022, 6.483, 18.398], [5.731, 9.631, 21.914], [2.228, 6.911, 22.095], [5.732, 3.127, 23.5], [2.23, 1.659, 22.111], [9.558, 3.245, 17.745], [5.727, 6.905, 22.103], [7.413, 0.353, 20.261], [2.225, 9.635, 21.909], [9.23, 4.384, 21.91], [2.23, 3.131, 23.495], [5.731, 1.656, 22.118], [3.905, 1.475, 18.342], [2.073, 0.227, 18.231], [9.228, 1.66, 22.113], [7.479, 0.542, 22.406], [7.445, 5.54, 20.263], [5.748, 5.265, 18.316], [0.474, 7.377, 16.639], [2.226, 8.375, 23.488], [5.443, 7.731, 19.102], [5.762, 3.954, 19.797], [0.477, 5.794, 22.387], [7.482, 4.417, 23.868], [9.222, 9.634, 21.912], [9.269, 4.386, 19.74], [0.707, 6.8, 18.479], [0.478, 7.224, 23.915], [3.187, 4.849, 15.009], [9.276, 6.005, 18.502], [6.195, 9.914, 14.865], [9.093, 9.569, 14.331], [0.215, 8.504, 19.451], [1.901, 0.701, 12.292], [7.604, 10.16, 13.768], [2.151, 2.505, 14.472], [4.524, 3.066, 14.316], [0.413, 3.088, 19.969], [1.898, 10.234, 15.034], [3.583, 7.5, 14.027], [0.679, 4.101, 15.576], [7.435, 5.033, 15.332], [2.603, 7.839, 18.973], [8.748, 5.992, 11.06], [7.469, 6.26, 16.512], [10.217, 9.477, 16.231], [6.638, 9.934, 16.606], [4.265, 6.252, 14.992], [2.767, 9.291, 13.081], [7.654, 3.132, 19.493]]}, "structure_after_r2SCAN": {"cell_angstrom": [10.5, 10.5, 29.0], "elements": "O O Si O Si O O O O O Si Si O O O O O O O Si O O Si O O O O O Si O O O O Si O Si O Si O O Si O O O Si O O O Si O Si Si Si Si Si O O O O O O O O O Si Si Si Si O Si O Si O O O Hf O O O O O O O Hf Hf O O O O O Hf Hf O O O O O O Hf Hf O O Hf O Hf O O Hf Hf O Hf Hf O O Hf O Hf O O Hf O O O O O O Hf O Hf O O Hf O O O Hf O Hf Hf O O Hf Hf O O O O O O O Ge O Pm O O O Pm Ge O O O Pm Ge Ge Pm O", "tags": "1110110010000111110001001100101010111010100110110100000000110000011111112122121211122221112122111121111112211221122212222121222211221112112221121111111111111111111111", "positions_angstrom": [[2.088, 3.333, 11.644], [10.245, 4.69, 9.368], [2.102, 0.62, 9.34], [2.556, 7.418, 8.536], [1.203, 1.952, 11.669], [9.225, 4.788, 14.782], [2.048, 0.667, 7.709], [3.734, 3.728, 5.775], [1.691, 9.554, 9.667], [0.396, 8.59, 7.491], [4.088, 7.032, 8.185], [5.14, 9.681, 6.656], [4.251, 5.845, 7.098], [1.023, 1.614, 10.045], [4.906, 10.343, 11.768], [4.268, 3.108, 19.904], [0.168, 7.362, 9.747], [0.889, 5.646, 11.535], [7.866, 5.01, 7.386], [4.957, 4.532, 6.46], [5.914, 10.472, 7.858], [8.189, 0.006, 9.156], [1.022, 4.642, 8.349], [4.654, 8.32, 7.396], [6.192, 1.475, 10.126], [6.303, 8.868, 9.942], [7.579, 8.41, 7.687], [7.849, 2.363, 8.126], [2.4, 1.428, 15.485], [9.134, 9.117, 5.614], [6.994, 3.592, 15.802], [1.551, 3.405, 7.437], [7.17, 4.242, 9.759], [1.189, 8.236, 8.839], [7.201, 9.173, 12.383], [10.23, 5.961, 10.428], [4.85, 7.865, 11.764], [7.139, 3.821, 8.206], [3.567, 5.521, 11.585], [9.204, 5.132, 5.243], [2.211, 4.807, 11.052], [6.347, 9.361, 5.581], [3.873, 10.435, 5.983], [2.254, 4.866, 9.41], [5.901, 9.073, 11.472], [7.524, 7.031, 5.5], [6.208, 5.68, 11.63], [10.324, 2.372, 12.501], [2.306, 0.413, 6.125], [3.591, 1.056, 9.893], [7.704, 5.474, 5.838], [7.001, 9.549, 8.681], [0.225, 5.644, 5.631], [2.143, 3.384, 5.895], [7.676, 8.526, 6.061], [5.615, 3.677, 7.676], [6.231, 4.824, 5.431], [2.024, 1.841, 5.392], [4.864, 6.549, 9.506], [8.718, 1.993, 10.634], [0.423, 7.21, 5.175], [0.58, 5.734, 7.225], [1.295, 9.807, 5.46], [1.266, 4.502, 5.066], [0.193, 8.676, 5.9], [4.856, 6.366, 11.111], [7.546, 4.925, 11.164], [7.705, 1.505, 9.514], [7.984, 3.827, 12.275], [8.726, 2.37, 12.194], [4.703, 2.395, 12.161], [4.8, 1.342, 10.981], [9.538, 7.138, 22.018], [9.897, 0.457, 18.092], [7.788, 9.891, 23.792], [6.041, 8.602, 23.412], [4.329, 0.274, 20.04], [2.542, 4.618, 21.829], [8.036, 8.543, 19.729], [4.292, 2.208, 23.851], [7.835, 1.372, 13.112], [7.976, 1.016, 16.424], [7.952, 8.898, 17.194], [9.544, 3.36, 23.416], [0.79, 0.774, 22.318], [6.046, 4.61, 21.832], [0.794, 2.208, 23.845], [5.855, 5.454, 14.414], [0.792, 0.655, 20.229], [4.61, 7.142, 16.44], [9.539, 8.603, 23.411], [9.454, 9.928, 19.748], [4.285, 9.893, 23.786], [7.789, 7.451, 23.839], [5.974, 2.684, 18.13], [3.893, 1.714, 16.149], [4.242, 5.67, 20.157], [2.466, 5.642, 18.077], [7.79, 6.019, 22.312], [7.872, 2.718, 17.36], [0.984, 1.774, 16.28], [5.707, 10.516, 17.817], [6.242, 9.74, 19.721], [0.887, 5.812, 20.198], [2.37, 9.779, 19.741], [4.287, 7.453, 23.838], [4.29, 4.648, 23.784], [2.54, 4.353, 19.713], [0.795, 1.917, 18.426], [0.786, 9.894, 23.783], [4.288, 6.022, 22.312], [7.601, 7.003, 18.295], [2.546, 3.003, 18.13], [7.794, 2.206, 23.853], [4.291, 0.774, 22.324], [0.792, 4.649, 23.78], [4.313, 6.726, 18.323], [6.044, 9.861, 21.834], [2.541, 7.141, 22.014], [6.044, 3.357, 23.419], [2.543, 1.889, 22.03], [9.878, 3.428, 17.572], [6.04, 7.135, 22.022], [7.743, 0.561, 20.17], [2.538, 9.864, 21.828], [9.542, 4.614, 21.829], [2.543, 3.36, 23.414], [6.043, 1.886, 22.037], [4.2, 1.717, 18.303], [2.405, 0.474, 18.184], [9.541, 1.889, 22.032], [7.792, 0.772, 22.325], [7.751, 5.765, 20.171], [6.036, 5.486, 18.225], [0.705, 7.904, 16.698], [2.539, 8.605, 23.408], [5.758, 7.971, 18.964], [6.07, 4.189, 19.71], [0.789, 6.024, 22.307], [7.795, 4.647, 23.787], [9.534, 9.864, 21.832], [9.571, 4.642, 19.659], [1.005, 7.094, 18.413], [0.79, 7.453, 23.834], [3.258, 4.922, 15.05], [9.581, 6.226, 18.378], [6.383, 10.034, 14.862], [9.269, 9.689, 14.248], [0.562, 8.68, 19.592], [1.894, 0.654, 12.264], [7.75, 10.202, 13.708], [2.33, 2.603, 14.368], [4.63, 3.25, 14.312], [0.686, 3.328, 19.881], [2.207, 10.377, 15.052], [3.494, 7.495, 13.955], [0.753, 4.072, 15.514], [7.55, 5.182, 15.24], [2.923, 8.097, 18.894], [8.739, 6.022, 11.018], [7.654, 6.455, 16.368], [10.436, 9.859, 16.096], [6.908, 10.124, 16.565], [4.287, 6.35, 14.948], [3.049, 9.478, 13.18], [7.984, 3.377, 19.372]]}, "notes_on_the_results": {"known_limit": "Where our DFT code holds a lanthanide's 4f shell in the core, it uses pslibrary's PAW files with an added f projector. That projector was set by agreement with VASP, so a repeat in VASP isn't wholly independent. "}, "run_times": ["melt and quench of 2 cells with the learned potential PET-MAD, 64 runs (166 atoms): 2,229 to 7,440 s each on 4 vCPUs (AMD EPYC, Intel Xeon).", "r²SCAN relaxation in our DFT code, 127 runs (166 atoms): 146 to 2,264 s each on 16 vCPUs (AMD EPYC, Intel Xeon).", "HSE06 single point in our DFT code, 4 runs (166 atoms): 524 to 1,050 s each on 16 vCPUs (AMD EPYC, Intel Xeon)."]}